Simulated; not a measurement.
{"formula": "Ga2GeO5", "space_group": "Pnnm", "property": "relaxed structure and formation energy", "method": {"name": "r²SCAN", "program": "dft", "known_error": "On oxides and halides in our tests, it missed measured formation enthalpies by 0.07 eV per atom and volumes by 1% on average. Its competing phases and elements may have used one too. Put on one zero, their energies agreed within 0.13 meV per atom in nine of ten, but about one magnetic run in fifty ended in another state."}, "notes": ["A learned potential took the relaxation's first steps, and DFT finished it. No distortion of lower symmetry was looked for, except any that an order of spins or orbitals brings, so the crystal may be unstable against one.", "The hull is built from a list of measured and predicted phases of these elements, in the same method. Most of those were relaxed by a learned potential and then loosely by DFT, which in a few left the potential's cell as it was.", "A label such as Ga1 counts that element's sites, in the structure's order.", "The formation energy is relative to α-Ga, diamond Ge and O₂ molecules.", "Our list of phases has no other structure of this formula, so none was compared.", "The gap in r²SCAN is typically 20 to 30% too narrow, by our tests."], "values": {"formation_energy_eV_per_atom": -1.973, "energy_above_hull_meV_per_atom": 14, "cohesive_energy_eV_per_atom": 4.94, "band_gap_eV": 3.29, "gap_is_direct": true, "least_direct_gap_eV": 3.29, "density_g_per_cm3": 4.94, "volume_Å3_per_atom": 12.28, "magnetic_order": "none", "dimensions_of_bonding": 3, "is_polar": false, "nearest_neighbours_Å": {"Ge–O": 1.74, "Ga–O": 1.89}, "neighbours": {"Ga1": "6 O (2 at 1.92, 2 at 1.97 and 2 at 2.14 Å) [GaO₆ octahedron, uneven bonds, angles 81 to 98°]", "Ga2": "5 O at 1.89 to 1.99 Å", "Ge": "4 O (1 at 1.74, 2 at 1.75 and 1 at 1.77 Å) [GeO₄ tetrahedron, angles 101 to 112°]", "O1": "3 Ga (1 at 1.91 and 2 at 1.92 Å)", "O2 and O3": "1 Ge at 1.74 to 1.77 Å and 2 Ga at 1.90 to 1.99 Å", "O4": "1 Ge at 1.75 Å and 2 Ga at 1.89 and 2.14 Å"}, "shortest_distances_of_other_pairs_Å": {"Ga–Ga": 2.85, "Ga–Ge": 3.2}, "lowest_mixture_of_other_formulas": [{"formula": "Ga2O3", "space_group": "C2/m", "share_of_atoms": 0.625, "formation_energy_eV_per_atom": -2.087, "structure_is_from": "the Materials Project"}, {"formula": "GeO2", "space_group": "P4_2/mnm", "share_of_atoms": 0.375, "formation_energy_eV_per_atom": -1.818, "structure_is_from": "the Materials Project"}], "energy_above_that_mixture_meV_per_atom": 14}, "measured": ["Measured: density 4.98 g/cm³."], "structure": {"cell": {"a": 8.12, "b": 8.286, "c": 5.842}, "sites": [["Ga", "4e", 0, 0, 0.2437], ["Ga", "4g", 0.1304, 0.3601, 0], ["Ge", "4g", 0.2464, 0.7511, 0], ["O", "4g", 0.0741, 0.1367, 0], ["O", "4g", 0.1003, 0.5983, 0], ["O", "4g", 0.4309, 0.638, 0], ["O", "8h", 0.229, 0.8732, 0.2439]], "relaxed_in": "r²SCAN", "before_relaxation": {"source": "a calculated one from the Materials Cloud three-dimensional crystals database, as copied in the data set Massive Atomic Diversity", "space_group": "Pnnm", "cell": {"a": 8.108, "b": 8.302, "c": 5.866}, "sites": [["Ga", "4e", 0, 0, 0.2442], ["Ga", "4g", 0.1309, 0.36, 0], ["Ge", "4g", 0.2458, 0.752, 0], ["O", "4g", 0.073, 0.137, 0], ["O", "4g", 0.1003, 0.5976, 0], ["O", "4g", 0.4321, 0.6392, 0], ["O", "8h", 0.2288, 0.8748, 0.2438]]}}, "notes_on_the_results": {"notes": ["Through its 6 O, Ga1 shares edges with 2 Ga, and corners with 4 Ga (Ga–O–Ga 124 to 130°) and 4 Ge. Through its 5 O, Ga2 shares an edge with 1 Ga, and corners with 4 Ga (Ga–O–Ga 124 to 130°) and 4 Ge. Through its 4 O, Ge shares corners with 8 Ga.", "No moments survive from a start with parallel spins.", "The band gap is direct, at Γ."]}, "run_times": {"relaxation_and_ground_state": ["The learned potential PET-MAD, first guess at the structure, which DFT may not use (32 atoms): 23 s on 4 vCPUs (Intel Xeon).", "r²SCAN single point (32 atoms, 24 k-points, spin-polarised): 28 s on 4 vCPUs (AMD EPYC).", "r²SCAN single point (32 atoms, 120 k-points): 14 s on 16 vCPUs (AMD EPYC).", "r²SCAN relaxation (32 atoms, 24 k-points, 5 steps): 11 s on 16 vCPUs (AMD EPYC).", "r²SCAN single point with band energies (32 atoms, 24 k-points, bands at 35 k-points): 10 s on 16 vCPUs (AMD EPYC).", "r²SCAN single point with band energies (32 atoms, 24 k-points, bands at 4 k-points): 11 s on 4 vCPUs (AMD EPYC).", "Together these used 13 vCPU-minutes."]}}